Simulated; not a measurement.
{"formula": "HfZr4Fe5", "space_group": "P4/mmm", "property": "orbital make-up of the electronic states", "method": {"name": "r²SCAN, with Löwdin's projections of the states", "program": "our DFT code", "known_error": "In our tests on 61 crystals, our DFT code and VASP agreed within 0.05 eV on a centre and 1 point on a share nine times in ten, but another choice of orbitals often changes a share by 10 to 60% of itself, and typically moves a centre by 0.1 eV, or by 0.3 for an early metal's d and 0.7 for a metal's p."}, "notes": ["Our DFT code projects the states on free atoms' orbitals, made orthogonal by Löwdin's method, and our own script averages over energy, so counts and shares are approximate.", "A shell's centre is the mean energy of the middle 80% of its filled states, over all its element's atoms, and its marks are the means around their 10% and 90% points. Its count includes its share of the bonds, so a formally empty shell has one too.", "Energies are from the Fermi level, and states are counted down to −12 eV, or −17 for Hf 5d and Zr 4d. A shell may have gaps between its marks, so its centre is a mean and needn't be a level. Weight in a distant band can pull a mark far out, and the centre too.", "Densities of states are of both spins, and are converged to about 5%, except beside narrow peaks and in dips. Those at the Fermi level are averaged over about 0.1 eV, so beside a steep edge they take in its tail.", "The rest of the states lies in shells that aren't named, such as most elements' outer s, or in no orbital, as between the atoms. Most metals' empty p shells aren't projected on, so their neighbours' counts and shares take in part of that weight.", "These states are calculated without spin–orbit coupling, which would split Hf 5d.", "The remaining notes are on the crystal's structure and ground state.", "r²SCAN puts the magnetic metals Cr, Fe and Co too low in energy beside many of their compounds, so one that has been made can seem unstable, most of all where that element is among its competing phases.", "r²SCAN can give a metal moments that are too large, or that the real one lacks, and can choose the wrong order."], "structure": {"cell": {"a": 3.19, "c": 15.711}, "sites": [["Hf", "1a", 0, 0, 0], ["Zr", "2g", 0, 0, 0.1987], ["Zr", "2g", 0, 0, 0.3996], ["Fe", "1d", 0.5, 0.5, 0.5], ["Fe", "2h", 0.5, 0.5, 0.0984], ["Fe", "2h", 0.5, 0.5, 0.2992]], "relaxed_in": "r²SCAN", "starting_structure": "a calculated one from the Alexandria database"}, "values": {"filled_shells": {"Hf 5d": {"electrons_per_atom": 3.1, "centre_eV": -2.19, "lower_mark_eV": -3.9, "upper_mark_eV": -0.8}, "Zr 4d": {"electrons_per_atom": 3.2, "centre_eV": -2.11, "lower_mark_eV": -3.7, "upper_mark_eV": -0.7}, "Fe 3d": {"electrons_per_atom": 6.9, "centre_eV": -1.53, "lower_mark_eV": -2.9, "upper_mark_eV": -0.5}}, "states_at_the_fermi_level_per_eV_per_atom": 0.41, "mean_states_per_eV_per_atom_in_ranges_from_the_fermi_level": {"−1.5 to 0 eV": 1.69, "−0.3 to 0 eV": 0.74, "0 to 0.3 eV": 0.39, "0 to 1.5 eV": 0.69}, "shares_at_the_fermi_level_percent": {"Fe 3d": 47, "Zr 4d": 28, "Hf 5d": 6, "the rest": 19}, "states_at_the_fermi_level_per_eV_per_atom_of_its_element": {"Hf 5d": 0.26, "Zr 4d": 0.29, "Fe 3d": 0.39}}, "ground_state": {"method": "r²SCAN", "program": "our DFT code", "energy_above_hull_meV_per_atom": 118, "magnetic_order": "antiferromagnetic"}, "notes_on_the_results": {"notes": ["Within 1.5 eV of the Fermi level the density of states, per eV and atom and averaged over about 0.1 eV, is highest (2.62) at −1.15 eV. It stays above half of that from −2.38 to −0.43 eV, which reaches beyond those 1.5 eV. Within 1.5 eV of the Fermi level it is lowest (0.38) at +0.15 eV."]}, "run_times": {"this_property": ["Our DFT code, r²SCAN single point with density of states (20 atoms, 363 k-points, 1,323-point k-mesh for the density of states, spin-polarised): 3.1 min on 16 vCPUs (AMD EPYC)."]}}